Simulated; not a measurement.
{"material": "amorphous SiO₂/largely crystalline HfO₂ with an oxide layer of 75% Lu and 25% Pm", "family": "dipole layers between amorphous silica and largely crystalline hafnia", "design": {"dopant": "Pm", "codopant": "Lu", "share": 75}, "added_cations_1e14_per_cm2": {"Lu": 5.44, "Pm": 1.81}, "method": "Learned potentials made this structure. NEP89 quenched the two films, and PET-MAD relaxed them, and then, with every mass set to 25 u, melted the middle of the stack at 5000 K, held it at 3200 K for 4.5 ps, cooled it to 1400 K in 9 ps and then to 100 K, and relaxed it. r²SCAN in our DFT code at 500 eV (PAW, Γ point, dipole correction) then relaxed it for up to 12 steps, towards 0.12 eV/Å. Atoms tagged 0 stayed where the potentials put them, and those tagged 2 moved as one body. The undoped stacks' and crystalline oxides' values were calculated beforehand in our DFT code, with the same PAW files. A threshold shift is the vacuum step of a blank, which is the same stack with a layer of HfO₂, less this stack's. The learned potential is poor for open 4f shells, so it melted La in place of Pm, and only the DFT relaxation tells the two apart. There Pm is trivalent, with its 4f electrons held in the core, so their levels are left out of the gap.", "check_against_measurements": "This method missed its check: for six elements, differences between mean shifts were 0.32 V off, where 0.25 was allowed and predicting no change gives 0.44. That supports a large change's direction, and not its size. The other quantities are unchecked. No measured shift was compared for Lu. No measured shift was compared for Pm.", "limits": "There is no silicon channel, gate metal or fixed charge, and the layer was put at the interface by hand. The potentials have no explicit long-range electrostatics. PET-MAD's energies favour large dipoles more than r²SCAN's do, so it probably exaggerates differences between layers. The slab's free faces can set its gap. The melt's height is fixed by an assumed volume for each oxide, which the added thickness mostly repeats.", "note": "This is one small glass. Its step scatters from glass to glass by 0.6 to 1.2 V, depending on the layer, so only the mean of many is a prediction. A state's shares are as our DFT code divides it among the atoms, and another division would give other shares.", "caution": "Some of these results are doubtful; see the notes after them.", "zero_of_the_shifts": "The blank only adds HfO₂ to HfO₂, which should shift nothing, yet its vacuum step lies 0.26 ± 0.05 V from that of the stack with no layer, for an unknown cause. So the zero of these shifts is unsure by about that much, and those from the blank were mostly more negative than the measured ones.", "threshold_shift_of_all_cells_V": {"mean": -0.288, "standard_error": 0.068, "cells": 128, "mean_from_the_stack_with_no_layer": -0.024}, "r2SCAN": {"vacuum_step_hafnia_less_silica_eV": -0.617, "slab_gap_eV": 3.494, "highest_filled_state_shares": {"O": 0.96, "Si": 0.0, "Hf": 0.04, "Lu": 0.0, "Pm": 0.0}, "lowest_empty_state_shares": {"O": 0.42, "Si": 0.01, "Hf": 0.44, "Lu": 0.0, "Pm": 0.12}, "threshold_shift_V": -1.208, "largest_force_left_eV_per_angstrom": 0.109, "dopants": {"Lu": {"effective_coordination_number": 5.46, "oxygen_bond_angstrom": 2.22, "share_of_its_oxygens_on_Si": 0.58, "share_of_its_oxygens_on_Hf": 0.73}, "Pm": {"effective_coordination_number": 4.25, "oxygen_bond_angstrom": 2.278, "share_of_its_oxygens_on_Si": 0.67, "share_of_its_oxygens_on_Hf": 0.44}}, "Si_O_Si_bridges": 35, "oxygens_on_one_Si": 26, "O_O_bonds": 0}, "structure_from_the_learned_potentials": {"cell_angstrom": [10.5, 10.5, 29.0], "elements": "O Si O O O O O O Si Si O O O Si O O O Si O O Si O O O Si Si O Si Si Si Si O O O O O O Si Si O Si O Si O O O O O Si Si O O O Si O O O Si O O Si O Si O O Si Si O O O O O Hf O O O Hf O O O O O O O O O Hf O Hf O O O O O O O Hf O O O O O Hf O Hf O O O Hf O Hf Hf Hf O O O Hf O Hf Hf O O O Hf Hf O Hf O Hf O O Hf O O O Hf O Hf Hf Hf O Hf O O O Lu Pm O Pm O Lu O O Lu O Lu O Lu O O Lu O O O", "tags": "11000011000111110101000110110001100010001001010111000100100101010110100021211122221122221212212211122111121222221212111121122122212211111212211111111111111111111111", "positions_angstrom": [[7.194, 4.814, 11.49], [0.701, 1.298, 9.291], [7.84, 9.416, 5.644], [8.157, 5.403, 7.433], [1.144, 0.239, 5.89], [3.814, 4.537, 5.631], [6.85, 8.934, 10.424], [6.734, 0.977, 9.727], [5.002, 1.686, 6.166], [2.759, 5.348, 6.594], [5.724, 2.92, 5.42], [4.27, 1.544, 11.908], [4.528, 9.905, 9.876], [0.875, 8.088, 11.2], [5.489, 6.699, 12.582], [0.979, 6.509, 11.595], [7.448, 3.324, 8.942], [8.687, 5.393, 11.443], [1.737, 1.59, 8.013], [2.404, 8.492, 10.874], [8.158, 5.497, 5.806], [0.932, 2.723, 5.692], [3.029, 6.828, 6.012], [9.208, 5.106, 9.85], [2.539, 8.024, 17.659], [9.995, 9.21, 8.696], [10.085, 8.494, 10.156], [10.292, 3.998, 13.83], [6.322, 9.556, 6.21], [4.019, 7.942, 6.628], [8.679, 4.283, 8.483], [5.058, 5.867, 10.014], [8.58, 6.884, 12.039], [1.177, 5.092, 6.492], [6.14, 9.698, 7.828], [0.122, 8.522, 5.648], [4.89, 9.769, 15.22], [4.744, 5.787, 8.49], [5.435, 4.437, 5.875], [9.903, 0.354, 8.746], [6.145, 5.194, 12.681], [5.652, 0.36, 5.55], [0.051, 3.935, 6.27], [5.132, 3.939, 12.672], [9.838, 3.474, 7.665], [5.125, 3.1, 10.04], [8.956, 8.503, 7.684], [1.592, 0.489, 10.353], [0.738, 1.268, 13.793], [6.17, 2.357, 9.089], [4.578, 7.365, 8.064], [5.369, 8.294, 5.796], [9.338, 4.465, 5.316], [3.86, 3.229, 17.023], [8.583, 6.984, 5.405], [2.973, 9.179, 6.537], [0.21, 2.654, 9.961], [1.333, 9.26, 6.494], [5.412, 1.902, 7.711], [2.94, 3.767, 11.288], [9.041, 8.372, 6.062], [0.203, 8.746, 12.538], [1.845, 1.586, 6.393], [0.806, 2.832, 13.332], [5.596, 4.886, 7.437], [4.368, 3.088, 11.496], [6.092, 10.02, 9.442], [3.397, 1.702, 5.983], [0.491, 5.185, 14.701], [3.217, 5.222, 8.176], [0.969, 8.95, 8.051], [6.674, 5.241, 5.176], [6.422, 7.624, 23.398], [5.559, 6.886, 15.383], [10.378, 5.886, 23.771], [8.579, 9.934, 19.8], [4.822, 7.548, 19.627], [8.996, 2.511, 20.062], [2.32, 9.382, 23.818], [5.125, 9.373, 23.767], [2.639, 4.127, 21.994], [10.419, 4.138, 21.808], [8.592, 2.709, 17.441], [4.081, 9.312, 20.131], [2.321, 5.876, 23.812], [7.894, 0.628, 22.007], [6.42, 0.625, 23.394], [7.566, 9.378, 23.824], [8.916, 4.242, 19.058], [10.425, 0.629, 21.811], [0.941, 1.273, 15.477], [10.37, 2.389, 23.762], [2.644, 0.627, 22.003], [9.714, 7.411, 15.008], [5.175, 7.619, 21.809], [7.897, 7.632, 22.013], [7.667, 7.04, 14.931], [3.876, 1.687, 16.584], [3.24, 6.304, 14.281], [5.168, 4.124, 21.801], [2.314, 2.381, 23.813], [7.05, 5.163, 14.074], [8.17, 8.655, 18.317], [7.479, 8.346, 16.46], [3.144, 10.484, 11.469], [10.427, 7.643, 21.818], [7.341, 8.885, 13.956], [7.891, 4.133, 22.001], [3.759, 5.876, 22.284], [7.562, 2.378, 23.813], [9.009, 5.882, 22.297], [1.171, 4.13, 23.391], [5.504, 3.982, 19.724], [5.174, 0.62, 21.806], [6.98, 4.651, 18.72], [5.124, 5.869, 23.763], [6.732, 10.087, 15.726], [6.665, 7.722, 19.159], [10.317, 6.134, 16.528], [9.358, 1.43, 15.808], [5.12, 2.377, 23.76], [0.091, 5.042, 18.254], [7.339, 1.45, 15.344], [1.177, 7.632, 23.401], [1.171, 0.631, 23.396], [4.302, 5.689, 20.113], [3.76, 9.377, 22.29], [7.566, 5.875, 23.822], [9.004, 2.382, 22.288], [9.705, 4.533, 12.392], [10.376, 9.39, 23.782], [3.755, 2.378, 22.283], [6.463, 10.432, 17.82], [4.066, 7.313, 17.611], [8.927, 0.061, 17.204], [4.455, 8.038, 14.045], [2.678, 9.596, 17.34], [6.417, 4.126, 23.389], [8.007, 1.157, 18.897], [9.013, 9.382, 22.302], [2.645, 7.63, 22.006], [3.857, 5.869, 16.074], [2.127, 7.692, 19.164], [9.012, 5.843, 20.232], [8.355, 5.603, 16.391], [1.152, 7.221, 13.897], [4.468, 0.584, 18.785], [6.268, 2.06, 19.551], [1.328, 4.567, 10.203], [4.43, 9.149, 12.422], [8.506, 8.922, 12.119], [2.712, 4.265, 16.609], [9.715, 0.686, 13.823], [4.833, 7.844, 10.774], [4.002, 3.137, 18.682], [2.843, 0.087, 15.436], [5.154, 4.13, 16.446], [7.265, 3.809, 15.845], [1.788, 7.021, 16.562], [2.592, 8.688, 14.501], [0.358, 6.78, 19.735], [9.848, 7.594, 18.047], [2.04, 0.5, 13.245], [9.221, 3.326, 14.857]]}, "structure_after_r2SCAN": {"cell_angstrom": [10.5, 10.5, 29.0], "elements": "O Si O O O O O O Si Si O O O Si O O O Si O O Si O O O Si Si O Si Si Si Si O O O O O O Si Si O Si O Si O O O O O Si Si O O O Si O O O Si O O Si O Si O O Si Si O O O O O Hf O O O Hf O O O O O O O O O Hf O Hf O O O O O O O Hf O O O O O Hf O Hf O O O Hf O Hf Hf Hf O O O Hf O Hf Hf O O O Hf Hf O Hf O Hf O O Hf O O O Hf O Hf Hf Hf O Hf O O O Lu Pm O Pm O Lu O O Lu O Lu O Lu O O Lu O O O", "tags": "11000011000111110101000110110001100010001001010111000100100101010110100021211122221122221212212211122111121222221212111121122122212211111212211111111111111111111111", "positions_angstrom": [[7.195, 4.535, 11.371], [0.709, 1.26, 9.296], [7.84, 9.416, 5.644], [8.157, 5.403, 7.433], [1.144, 0.239, 5.89], [3.814, 4.537, 5.631], [7.034, 8.925, 10.376], [6.758, 0.962, 9.716], [5.002, 1.686, 6.166], [2.759, 5.348, 6.594], [5.724, 2.92, 5.42], [4.09, 1.33, 11.801], [4.642, 9.728, 9.914], [0.834, 7.836, 11.085], [5.595, 6.368, 12.546], [0.893, 6.223, 11.328], [7.448, 3.324, 8.942], [8.677, 5.175, 11.426], [1.737, 1.59, 8.013], [2.295, 8.312, 10.679], [8.158, 5.497, 5.806], [0.932, 2.723, 5.692], [3.029, 6.828, 6.012], [9.244, 5.052, 9.833], [2.368, 7.386, 17.431], [9.995, 9.21, 8.696], [10.048, 8.431, 10.133], [10.144, 3.442, 13.668], [6.322, 9.556, 6.21], [4.019, 7.942, 6.628], [8.679, 4.283, 8.483], [5.123, 5.779, 9.989], [8.513, 6.632, 12.1], [1.177, 5.092, 6.492], [6.14, 9.698, 7.828], [0.122, 8.522, 5.648], [4.689, 9.167, 15.109], [4.744, 5.787, 8.49], [5.435, 4.437, 5.875], [9.903, 0.354, 8.746], [6.134, 4.814, 12.57], [5.652, 0.36, 5.55], [0.051, 3.935, 6.27], [5.033, 3.656, 12.587], [9.838, 3.474, 7.665], [5.064, 2.99, 10.013], [8.956, 8.503, 7.684], [1.581, 0.382, 10.304], [0.549, 0.687, 13.538], [6.178, 2.338, 9.084], [4.578, 7.365, 8.064], [5.369, 8.294, 5.796], [9.338, 4.465, 5.316], [3.636, 2.593, 16.824], [8.583, 6.984, 5.405], [2.973, 9.179, 6.537], [0.212, 2.613, 9.947], [1.333, 9.26, 6.494], [5.412, 1.902, 7.711], [2.836, 3.636, 11.184], [9.041, 8.372, 6.062], [0.229, 8.317, 12.514], [1.845, 1.586, 6.393], [0.602, 2.256, 13.124], [5.596, 4.886, 7.437], [4.212, 2.875, 11.408], [6.176, 9.988, 9.44], [3.397, 1.702, 5.983], [0.408, 4.548, 14.583], [3.217, 5.222, 8.176], [0.969, 8.95, 8.051], [6.674, 5.241, 5.176], [6.2, 6.879, 23.068], [5.385, 6.265, 15.191], [10.156, 5.14, 23.441], [8.36, 9.192, 19.518], [4.672, 6.854, 19.324], [8.784, 1.737, 19.789], [2.098, 8.637, 23.488], [4.903, 8.628, 23.438], [2.417, 3.381, 21.664], [10.197, 3.392, 21.478], [8.472, 2.017, 17.201], [3.923, 8.619, 19.806], [2.099, 5.131, 23.482], [7.673, -0.118, 21.677], [6.199, -0.12, 23.064], [7.345, 8.633, 23.494], [8.784, 3.484, 18.816], [10.204, -0.116, 21.481], [0.636, 0.599, 15.22], [10.149, 1.644, 23.432], [2.422, -0.118, 21.673], [9.618, 6.831, 14.856], [4.954, 6.874, 21.479], [7.675, 6.886, 21.683], [7.6, 6.54, 14.684], [3.63, 1.044, 16.408], [3.096, 5.716, 14.03], [4.946, 3.378, 21.472], [2.093, 1.636, 23.483], [7.02, 4.648, 13.944], [8.049, 7.844, 18.086], [7.265, 7.717, 16.278], [3.11, 10.173, 11.351], [10.205, 6.898, 21.488], [7.281, 8.478, 13.879], [7.669, 3.388, 21.671], [3.537, 5.131, 21.955], [7.34, 1.633, 23.483], [8.787, 5.136, 21.967], [0.949, 3.385, 23.061], [5.347, 3.287, 19.413], [4.952, -0.125, 21.476], [6.851, 3.838, 18.325], [4.902, 5.124, 23.433], [6.543, 9.512, 15.587], [6.531, 6.92, 18.894], [10.197, 5.46, 16.341], [9.102, 0.845, 15.598], [4.898, 1.632, 23.43], [-0.046, 4.282, 18.012], [7.124, 0.879, 15.125], [0.955, 6.886, 23.071], [0.95, -0.115, 23.066], [4.141, 4.981, 19.778], [3.538, 8.632, 21.96], [7.345, 5.129, 23.492], [8.782, 1.637, 21.958], [9.638, 4.224, 12.332], [10.155, 8.644, 23.452], [3.533, 1.632, 21.953], [6.168, 9.811, 17.639], [3.898, 6.7, 17.343], [8.623, -0.616, 16.906], [4.29, 7.497, 13.921], [2.467, 8.974, 17.17], [6.195, 3.381, 23.06], [7.75, 0.402, 18.645], [8.791, 8.637, 21.972], [2.423, 6.884, 21.676], [3.69, 5.234, 15.817], [1.959, 6.976, 18.916], [8.81, 5.132, 19.912], [8.232, 5.059, 16.211], [1.027, 6.613, 13.719], [4.24, -0.054, 18.556], [6.035, 1.356, 19.328], [1.358, 4.463, 9.968], [4.31, 8.752, 12.368], [8.637, 8.807, 12.202], [2.51, 3.649, 16.416], [9.522, 0.093, 13.39], [5.238, 7.715, 10.802], [3.784, 2.444, 18.482], [2.617, -0.52, 15.262], [4.943, 3.464, 16.235], [7.102, 3.3, 15.746], [1.638, 6.394, 16.314], [2.414, 8.094, 14.337], [0.276, 5.963, 19.52], [9.774, 6.89, 17.881], [1.935, -0.005, 13.099], [9.035, 2.743, 14.642]]}, "notes_on_the_results": {"known_limit": "Where our DFT code holds a lanthanide's 4f shell in the core, it uses pslibrary's PAW files with an added f projector. That projector was set by agreement with VASP, so a repeat in VASP isn't wholly independent. "}, "run_times": ["melt and quench of 2 cells with the learned potential PET-MAD, 64 runs (164 atoms): 2,552 to 5,030 s each on 4 vCPUs (AMD EPYC, Intel Xeon).", "r²SCAN relaxation in our DFT code, 128 runs (164 atoms): 147 to 1,136 s each on 16 vCPUs (AMD EPYC, Intel Xeon).", "HSE06 single point in our DFT code, 4 runs (164 atoms): 464 to 1,301 s each on 16 vCPUs (AMD EPYC, Intel Xeon)."]}